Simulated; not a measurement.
{"formula": "Rb3MoF6", "space_group": "P2_1/c", "property": "effective masses", "method": {"name": "r²SCAN+U without spin–orbit coupling or phonons, as the bare bands' conductivity masses, averaged over each edge's carriers at 300 K", "program": "The DFT code and BoltzTraP2 26.3.1"}, "notes": ["A carrier's mass is the harmonic mean over directions.", "The distance to the next band is the least at one k-point, among the states within 0.1 eV of the edge.", "A density-of-states mass is that of one band with both spins which would hold as many carriers.", "The moments are held in their order, which a real crystal may have lost at 300 K. Another order, even of nearly the same energy, can halve or double a heavy mass.", "Values are capped at 50 mₑ. A heavier mass is only rough, and the interpolation's noise can make it far too light.", "These masses can depend strongly on the U, and with the same U two codes differed by a quarter in one of our tests. Real carriers in such a crystal may hop as small polarons, which are left out.", "Coordinates of k are in the reciprocal axes of the conventional cell.", "The remaining notes are on the crystal's structure and ground state.", "The gap in r²SCAN+U may be too narrow, but a U on Mo or W can also open a gap in a crystal that is really a metal.", "r²SCAN+U can choose the wrong magnetic order, or give one to a crystal that really has none."], "caution": "Some of these results are doubtful; see the notes after them.", "values": {"electron_mass_mₑ": 0.53, "electron_masses_by_direction_mₑ": {"at 16° from the normal to the bc plane": 0.52, "across that direction": 0.53}, "electron_density_of_states_mass_mₑ": 0.33, "effective_density_of_conduction_states_at_300_K_per_cm3": 4.7e+18, "conduction_bottom_at": "Γ", "distance_to_the_next_conduction_band_of_its_spin_eV": 1.14, "distance_to_the_conduction_bottom_of_the_other_spin_eV": 0.17, "hole_mass_mₑ": "over 50", "hole_masses_by_direction_mₑ": {"at 11° from the normal to the ab plane": "over 50", "along b": "over 50", "at 11° from a": "over 50"}, "hole_density_of_states_mass_mₑ": 29, "effective_density_of_valence_states_at_300_K_per_cm3": 4e+21, "valence_top_at": "zone-boundary point k = (0.5, 0, 0)", "distance_to_the_next_valence_band_of_its_spin_eV": 0.0, "distance_to_the_valence_top_of_the_other_spin_eV": "over 3"}, "structure": {"cell": {"a": 6.426, "b": 6.676, "c": 11.18, "beta": 125.03}, "sites": [["Rb", "2a", 0, 0, 0], ["Rb", "4e", 0.2335, 0.0501, 0.7487], ["Mo", "2d", 0.5, 0, 0.5], ["F", "4e", 0.1979, 0.1738, 0.4578], ["F", "4e", 0.2745, 0.746, 0.4408], ["F", "4e", 0.3814, 0.0428, 0.2863]], "relaxed_in": "r²SCAN+U (U = 2.7 eV on Mo)", "starting_structure": "a calculated one from the Alexandria database"}, "ground_state": {"method": "r²SCAN+U", "program": "dft", "energy_above_hull_meV_per_atom": 0, "magnetic_order": "ferromagnetic", "kind_of_order_is_decided_in_this_method": false}, "notes_on_the_results": {"notes": ["Holes, whose edge lies at the zone-boundary point k = (0.5, 0, 0): 140 mₑ at 11° from the normal to the ab plane, 160 along b and 250 at 11° from a, with a harmonic mean of 170. Their density-of-states mass, that of one band with both spins which would hold as many carriers as all their valleys do, is 29.3 mₑ. Two bands of one spin meet at the edge, to within 5 meV. The other spin's edge lies about 3.14 eV lower.", "A check of the slopes at some points suggests that the interpolation makes the holes about 13% too heavy.", "The remaining notes are on the crystal's structure and ground state.", "The magnetic order is undecided, since the lowest states are too close to rank with confidence.", "The gap depends on the order: in r²SCAN+U and on the same k-points, another state, with opposed spins and no net moment, has a gap that is 0.09 eV wider."], "on_the_method": {"known_error": "We have no test on magnets or on bands as narrow as its holes', whose masses depend strongly on the functional and the U, and whose real carriers often hop as small polarons."}}, "run_times": {"this_property": ["r²SCAN+U single point with band energies, 5 runs (20 atoms, 100 k-points, spin-polarised): from 14 s (bands at 45 k-points) to 94 s (bands at 320 k-points) on 16 vCPUs, summing to 3.6 min.", "BoltzTraP2, band interpolation and Boltzmann transport (20 atoms, 8 bands, 237 irreducible k-points): 4 s on 4 vCPUs (Intel Xeon).", "Together these used 58 vCPU-minutes."]}}